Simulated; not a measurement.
{"material": "amorphous Ge₅Te₆₆Se₂₉", "family": "selector and phase-change alloys", "design": {"base": "Te", "second": "Se", "second_percent": 29, "third": "Ge", "third_percent": 5, "fourth": null, "fourth_percent": 0}, "nominal_atomic_percent": {"Ge": 5.0, "Se": 29.0, "Te": 66.0}, "method": "A learned potential (a NEP) made 4 melts of about 100 atoms at 1400 K. The DFT code then cooled them on r²SCAN+rVV10's own forces, from 1200 to 300 K at 14 K/ps under 0.3 GPa, at Γ, with large-core PAW datasets, a cutoff of 300 eV, a smearing of 0.15 eV, steps of 10 fs and a loose convergence of the electrons. It then relaxed the atoms and the volume at 0 K, with its usual datasets. The load was chosen to bring six trial glasses near their measured densities when a learned potential cooled them. So fast a quench leaves more disorder than a real glass has, and the composition may really crystallise or unmix. The DFT code calculated the cells in r²SCAN+rVV10 at Γ, without spin. A cell counts as relaxed if no force is over 0.15 eV/Å. A learned potential proposes how the ions follow a strain or a field, and directions in which it slides are pinned. That can leave one cell's modulus a fifth too high. The moduli are Voigt's averages, an upper bound. Neighbours are counted within 0.4 Å of the sum of their covalent radii but not across four-membered rings, and their means are over the atoms. The mean bond length averages each kind of bond's median. The formation energy is from the elements' crystals, in the same build and at the same cutoff but on their own k-meshes, with no correction. The electrons' responses are plain r²SCAN's. ε∞ and the Born charges are by perturbation theory, on a shifted 2×2×2 mesh. The spectrum is the DFT code's, of independent electrons on a 2×2×2 mesh, with the empty bands raised by HSE06's shift. Tauc's line is fitted where α is 100,000 to 400,000 per cm. The index is at 1550 nm, from that spectrum alone. The index leaves out the defects' absorption, below the Tauc gap or under 0.25 eV in r²SCAN. From that cut up to the foot of the range of Tauc's fit, or to 0.2 eV above the cut if that is higher, ε₂ is capped by a curve of Tauc's form, (1 − cut/E)², which is scaled to meet the spectrum there, so that ε₂ falls to zero with no step. That shape is a choice. The index's standard error holds the cut and the cap still. A nearly gapless cell's index can be a fifth from the others'. In plain r²SCAN the mean gap of the cells is 0.60 eV at Γ, but 0.43 eV on the spectrum's mesh, so a gap at Γ can overstate a cell's band gap.", "check_against_measurements": "None of these values has been checked against measurements.", "density_g_per_cm3": {"mean": 5.233, "standard_error": 0.039, "cells": 4}, "youngs_modulus_gpa": null, "refractive_index": {"mean": 3.826, "standard_error": 0.072, "cells": 4}, "static_dielectric_constant": {"mean": 21.68, "standard_error": 1.234, "cells": 3}, "tauc_gap_ev": {"mean": 0.847, "standard_error": 0.067, "cells": 4}, "mean_coordination": {"mean": 2.18, "standard_error": 0.027, "cells": 4}, "mean_bond_length_angstrom": {"mean": 2.648, "standard_error": 0.001, "cells": 4}, "formation_energy_ev_per_atom": {"mean": 0.069, "standard_error": 0.003, "cells": 4}, "reuss_lower_bound_on_youngs_modulus_gpa": null, "neighbours": {"Ge": {"Se": {"number": 2.6, "median_distance_angstrom": 2.389}, "Te": {"number": 1.35, "median_distance_angstrom": 2.615}}, "Se": {"Ge": {"number": 0.448, "median_distance_angstrom": 2.389}, "Se": {"number": 0.138, "median_distance_angstrom": 2.359}, "Te": {"number": 1.405, "median_distance_angstrom": 2.59}}, "Te": {"Ge": {"number": 0.102, "median_distance_angstrom": 2.615}, "Se": {"number": 0.617, "median_distance_angstrom": 2.59}, "Te": {"number": 1.409, "median_distance_angstrom": 2.788}}}, "spectrum": {"note": "Near and below the gap it includes the defect states that so fast a quench leaves. There one cell's transition can dominate, and so coarse a mesh can exaggerate it.", "photon_energy_ev": [0.3, 0.8, 1.3, 1.8, 2.3, 2.8, 3.3, 3.8], "epsilon_2": [0.0, 0.959, 5.097, 11.344, 14.342, 14.795, 13.541, 10.599]}, "each_cells_hse06_gap_between_levels_at_gamma_ev": [0.399, 0.795, 1.192, 1.078], "hse06_shift_of_the_spectrum_ev": 0.363, "each_cells_refractive_index": [3.906, 3.713, 3.694, 3.983], "notes_on_the_results": {"why_null": "Values of youngs_modulus_gpa and reuss_lower_bound_on_youngs_modulus_gpa that aren't known to be sound are left out.", "remarks": ["Cell 1 gave no response to a field. Its gap in r²SCAN is under 0.25 eV, at Γ or on a 2×2×2 mesh, which is too narrow for a response to a field.", "HSE06's highest filled and lowest empty levels at Γ may be a defect's.", "HSE06's shift is how much further apart it puts the six levels on each side of the gap, on average, than r²SCAN does.", "Tauc's line is fitted to the cells' mean r²SCAN spectrum of independent electrons, raised by HSE06's shift, where α is 100,000 to 400,000 cm⁻¹.", "The cells that have a spectrum have a mean density of 5.233 g/cm³.", "The index depends on the place and the shape of its cut. With a linear ramp from 0.2 eV below the cut to 0.2 eV above it, in place of the cap, it would be 3.868."]}, "run_times": ["melt and quench on a learned NEP in LAMMPS, and an anneal on PET-MAD-S 1.6, of which only 4 hot melts are used here, 6 runs (100 atoms): 612 to 1,375 s each on 4 vCPUs (AMD EPYC, Intel Xeon).", "r²SCAN+rVV10 dynamics in the DFT code, for one of a quench's four stages, 16 runs (100 atoms): 167 to 290 s each on one H100.", "r²SCAN+rVV10 relaxation, 4 runs (100 atoms): 210 to 866 s each on 8 vCPUs (Intel Xeon).", "r²SCAN optical spectrum and HSE06 levels in the DFT code, 4 runs (100 atoms): 338 to 988 s each on 16 vCPUs (Intel Xeon).", "r²SCAN+rVV10 elastic constants in the DFT code, with the ions' moves proposed by the learned potential PET-MAD-S 1.6, 4 runs (100 atoms): 216 to 552 s each on 16 vCPUs (AMD EPYC, Intel Xeon).", "r²SCAN response to a field in the DFT code, 3 runs (100 atoms): 27 to 47 s each on one H100.", "r²SCAN+rVV10 force constants in the DFT code, along moves proposed by the learned potential PET-MAD-S 1.6, 3 runs (100 atoms): 172 to 439 s each on 16 vCPUs (AMD EPYC, Intel Xeon)."]}